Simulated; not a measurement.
{"title": "First ligand exchange, on α-quartz SiO₂(10-10) with 7.6 vicinal silanols per nm²: SiH₃(NiPr₂) binds at O–H and loses NiPr₂ as HNiPr₂", "sort": "first ligand exchange", "process": "Steps of this sort occur in a precursor's half-cycle of atomic layer deposition. These molecules and this surface are one of many combinations that were calculated for comparison, and need not be a working process.", "equation": "O–H* + SiH₃(NiPr₂) → O–SiH₃* + HNiPr₂", "notation": "A star marks what is bound to the surface. NiPr₂ is diisopropylamido.", "surface": "α-quartz SiO₂(10-10) with 7.6 vicinal silanols per nm²", "molecules": ["SiH₃(NiPr₂), (diisopropylamino)silane (DIPAS)", "HNiPr₂, diisopropylamine"], "series": [{"series": "on several surfaces: SiH₃(NiPr₂) binds at X–H and loses NiPr₂ as HNiPr₂", "what_changes": "the surface", "here": "α-quartz SiO₂(10-10) with 7.6 vicinal silanols per nm²"}], "method": {"slab": "The slab was cut from the bulk crystal, with six planes of Si. Its lowest layers are held at the bulk's places, and their cut bonds are capped with OH. Its top was annealed with the learned potential PET-MAD-S 1.6, and r²SCAN+rVV10 then chose among several forms. The cell has r²SCAN+rVV10's own lattice constants. For this record DFT relaxed all but the 50 held atoms of the slab's 120 (Si₃₀H₂₀O₇₀), in a periodic cell of 11.12 by 11.80 Å at 85° (1.31 nm²) that is 27.5 Å high.", "dft": "Plane-wave PAW DFT in our DFT code, with a cutoff of 540 eV (around which the plane waves fade out), the Γ point alone, Gaussian smearing of 0.01 eV and a dipole correction. Each gas is one molecule in a box, at the same cutoff. Structures were converged on r²SCAN+rVV10's own forces, to 0.03 eV/Å unless a doubt says otherwise, by our optimiser, in which a learned potential only chooses the next point. Each energy is then a single point with a search for lower electronic states, magnetic ones included. The values in HSE06-D3(BJ), rev-vdW-DF2, RPBE and ωB97M-V are such single points on r²SCAN+rVV10's structures, and not those methods' own minima or saddles. RPBE has no dispersion term, so can put a state that dispersion binds, as it does a large adsorbed molecule, far too high. The values on a finer k-mesh are single points on the same structures. VASP 6.6.1 repeated r²SCAN+rVV10's single points, with its own PAW datasets and a cutoff of 600 eV.", "search": "Paths were searched with the potential PET-MAD (PET-MAD-S 1.6, learned from r²SCAN without spin), with D3(BJ) added. From 4 choices of reacting atoms it relaxed 221 poses with the bonds half made, tried to climb from 34 of them to saddles, and drove the bonds from 20 other starts, and found 43 paths, repeats included. The choices were of these sorts: at an OH bonded to one Si, with that group's own hydrogen; at an OH bonded to one Si, whose proton is passed on by an OH bonded to one Si. A second learned potential made 163 further searches for saddles and relaxed 200 poses of the adsorbed gas. The path that is given began as the second potential's proposal. 8 of the lowest paths were then tried in DFT. The record gives one that runs downhill from the gas if there is one, and otherwise the lowest, preferring those without side reactions. Each saddle has a negative curvature in DFT, and was followed down on both sides. A lower path, or another reaction altogether, may exist. Any barrier between the gas and the path's start wasn't searched for in DFT.", "clusters": "A value “on a cluster” is the slab's in ωB97M-V, plus the named method's less ωB97M-V's on C6H21NOSi2, which is cut from each structure around the reacting atoms, with H on its 3 cut bonds. A gas is its own cluster. Those runs are our DFT code's, all-electron and scalar-relativistic, with the functionals in x2c-TZVPPall with added diffuse functions, and with no counterpoise correction. CCSD(T) is on restricted Hartree–Fock orbitals, with a frozen core and frozen natural orbitals, in x2c-TZVPPall, and MP2 adds the step to x2c-QZVPPall with diffuse functions, without extrapolating. Whatever the cluster leaves out, such as most of a molecule's binding by dispersion, stays the hybrid's. As a test of the cut, the change from r²SCAN+rVV10 to ωB97M-V in the barrier differs by 0.00 eV between cluster and slab, or 1% of that value.", "zero_point_terms": "They are harmonic, from the vibrations of 12 atoms at and around the reacting bonds, with all the others held. Each is for r²SCAN+rVV10's own states, and needn't suit a method whose value is between others. None is given for a value whose free molecule isn't wholly among those atoms.", "warnings": "The optimiser's points go through the program's interface for dynamics, which can warn of a trajectory's energy whenever the search jumps to an unrelated structure. A real change of electronic state at a given structure shows against its single point, and is then listed as a doubt."}, "known_errors": ["This sort of step missed our check against measurements. Against 4 measured apparent activation energies, of silanes with silica's OH and of water with Al–CH₃, with zero-point terms added, r²SCAN+rVV10 was off by 0.27 eV on average (31% of their mean size), and too low in 2. On the same structures the error was 0.26 eV (30%) in HSE06-D3(BJ), 0.28 eV (33%) in rev-vdW-DF2, 0.48 eV (56%) in RPBE. Of 5 differences over 0.3 eV between those cases, r²SCAN+rVV10 had the right sign in 3, and was off by 0.45 eV (55%) on average. One reference was measured in supercritical CO₂, and one is our slope through two measured rates. No barrier of a metal precursor, or on a nitride, was checked. As a rough test of energies, one molecule's ligand exchanges in r²SCAN+rVV10 released this share of a whole cycle's measured heat, which includes the film's condensation: 72% for Al₂O₃.", "In 97 random steps of this kind, searched with one potential, a second search with twice the tries found a path more than 0.1 eV lower, or one with no barrier, in 16, where barriers averaged 0.9 eV. Three slower ones hadn't ended, and neither search can find a mechanism that wasn't among its routes.", "On our structures, mostly of non-metals, VASP's single points repeated 133 of r²SCAN+rVV10's barriers to 0.008 eV on average (1% of their mean size), and 159 reaction energies to 0.012 eV (1%). A finer k-mesh moved such values by under 0.01 eV on average (under 1%), and by 0.17 eV at most.", "Energies are electronic ones, extrapolated to no smearing, with no zero-point, thermal or entropy terms and no spin–orbit coupling. They hold for this slab and coverage, and the slab's size wasn't varied for this case."], "reacting_bonds": {"site_and_mechanism": "at an OH bonded to one Si, with that group's own hydrogen", "bonds_to_form": ["H109–N128", "Si121–O104"], "bonds_to_break": ["O104–H109"], "bonds_free_to_break_or_stay": ["Si121–N128"]}, "outcome": "Two saddles were found on the path. The path's largest rise is from the path's end to the products apart.", "values": [{"quantity": "barrier", "definition": "The energy of saddle 2 less that of intermediate 2. It's the path's largest rise from a minimum to a later saddle. In CCSD(T) on a cluster, RPBE and ωB97M-V, another of the path's saddles or minima gives a larger value, which is the one given.", "eV": {"r²SCAN+rVV10": 0.11, "CCSD(T) on a cluster": 0.16, "HSE06-D3(BJ)": 0.11, "rev-vdW-DF2": 0.15, "RPBE": 0.28, "ωB97M-V": 0.17, "r²SCAN+rVV10 on a finer k-mesh": 0.11, "r²SCAN+rVV10 in VASP": 0.12}, "agreement": "The slab's 4 methods with dispersion span 0.06 eV, or 55% of r²SCAN+rVV10's value.", "zero_point_term_to_add_eV": {"r²SCAN+rVV10": -0.01}}, {"quantity": "saddle's energy from the gas", "definition": "The energy of saddle 1 less that of the reactants apart. It's negative where the saddle lies below the gas's level. In rev-vdW-DF2 and RPBE, another of the path's saddles or minima gives a larger value, which is the one given.", "eV": {"r²SCAN+rVV10": -0.67, "CCSD(T) on a cluster": -0.59, "HSE06-D3(BJ)": -0.62, "rev-vdW-DF2": -0.51, "RPBE": 0.74, "ωB97M-V": -0.59, "r²SCAN+rVV10 on a finer k-mesh": -0.67, "r²SCAN+rVV10 in VASP": -0.69}, "agreement": "The slab's 4 methods with dispersion agree on the sign, and span 0.16 eV, or 24% of r²SCAN+rVV10's value. RPBE, without dispersion, has the opposite sign to r²SCAN+rVV10."}, {"quantity": "reverse barrier", "definition": "The energy of saddle 1 less that of the path's end. It's the largest such rise on the way back from the path's end. In rev-vdW-DF2 and RPBE, another of the path's saddles or minima gives a larger value, which is the one given.", "eV": {"r²SCAN+rVV10": 0.33, "CCSD(T) on a cluster": 0.49, "HSE06-D3(BJ)": 0.4, "rev-vdW-DF2": 0.37, "RPBE": 0.83, "ωB97M-V": 0.47, "r²SCAN+rVV10 on a finer k-mesh": 0.33, "r²SCAN+rVV10 in VASP": 0.31}, "agreement": "The slab's 4 methods with dispersion span 0.14 eV, or 42% of r²SCAN+rVV10's value.", "zero_point_term_to_add_eV": {"r²SCAN+rVV10": -0.13}}, {"quantity": "largest rise", "definition": "Each method's own largest rise from one state to a later one, between the reactants and the products, among the states that it calculated. In r²SCAN+rVV10 it's from the path's end to the products apart.", "eV": {"r²SCAN+rVV10": 0.35, "CCSD(T) on a cluster": 0.38, "HSE06-D3(BJ)": 0.36, "rev-vdW-DF2": 0.29, "RPBE": 0.74, "ωB97M-V": 0.39, "r²SCAN+rVV10 on a finer k-mesh": 0.35, "r²SCAN+rVV10 in VASP": 0.36}, "agreement": "The slab's 4 methods with dispersion span 0.10 eV, or 29% of r²SCAN+rVV10's value."}, {"quantity": "adsorption energy", "definition": "The energy of the adsorbed complex less that of the reactants apart. It's negative where the gas binds, before it reacts. Only places near the reacting sites were searched.", "eV": {"r²SCAN+rVV10": -0.76, "CCSD(T) on a cluster": -0.75, "HSE06-D3(BJ)": -0.74, "rev-vdW-DF2": -0.66, "RPBE": 0.46, "ωB97M-V": -0.76, "r²SCAN+rVV10 on a finer k-mesh": -0.76, "r²SCAN+rVV10 in VASP": -0.78}, "agreement": "The slab's 4 methods with dispersion agree on the sign, and span 0.10 eV, or 13% of r²SCAN+rVV10's value. RPBE, without dispersion, has the opposite sign to r²SCAN+rVV10."}, {"quantity": "reaction energy", "definition": "The energy of the products apart less that of the reactants apart. It's negative where the step releases energy. The surface after was relaxed from this path's end, and may not be in its lowest form.", "eV": {"r²SCAN+rVV10": -0.65, "CCSD(T) on a cluster": -0.7, "HSE06-D3(BJ)": -0.66, "rev-vdW-DF2": -0.59, "RPBE": -0.47, "ωB97M-V": -0.67, "r²SCAN+rVV10 on a finer k-mesh": -0.65, "r²SCAN+rVV10 in VASP": -0.65}, "agreement": "The slab's 4 methods with dispersion agree on the sign, and span 0.08 eV, or 12% of r²SCAN+rVV10's value. RPBE, without dispersion, has the same sign as r²SCAN+rVV10."}, {"quantity": "reaction energy before anything leaves", "definition": "The energy of the path's end less that of the reactants apart.", "eV": {"r²SCAN+rVV10": -1.0, "CCSD(T) on a cluster": -1.09, "HSE06-D3(BJ)": -1.02, "rev-vdW-DF2": -0.88, "RPBE": -0.1, "ωB97M-V": -1.06, "r²SCAN+rVV10 on a finer k-mesh": -1.0, "r²SCAN+rVV10 in VASP": -1.01}, "agreement": "The slab's 4 methods with dispersion agree on the sign, and span 0.18 eV, or 18% of r²SCAN+rVV10's value. RPBE, without dispersion, has the same sign as r²SCAN+rVV10."}, {"quantity": "desorption energy of what leaves", "definition": "The energy of the products apart less that of the path's end. It includes the surface's relaxation afterwards, and no barrier to it was searched for.", "eV": {"r²SCAN+rVV10": 0.35, "CCSD(T) on a cluster": 0.38, "HSE06-D3(BJ)": 0.36, "rev-vdW-DF2": 0.29, "RPBE": -0.37, "ωB97M-V": 0.39, "r²SCAN+rVV10 on a finer k-mesh": 0.35, "r²SCAN+rVV10 in VASP": 0.36}, "agreement": "The slab's 4 methods with dispersion agree on the sign, and span 0.10 eV, or 29% of r²SCAN+rVV10's value. RPBE, without dispersion, has the opposite sign to r²SCAN+rVV10."}], "rate_constants": {"about": "log₁₀ of rates in s⁻¹ over one saddle at one site, by harmonic transition-state theory. Each takes its method's energies, and r²SCAN+rVV10's quantum vibrations of the atoms that the zero-point terms cover, with those under 50 cm⁻¹ raised to that. The spread is that of the methods with dispersion. It isn't the whole error, since tunnelling, other paths, anharmonic motion and the other atoms' entropy are left out. None is given where a barrier is too low for the theory, or from a molecule that the method binds by under 3kT. They haven't been checked against measurements, and aren't rates of growth or etching.", "tables": [{"of": "From intermediate 2 over saddle 2. In CCSD(T) on a cluster, RPBE and ωB97M-V another saddle or minimum gives a larger rise, so there the step is probably slower. Another stretch of the step rises by more than this barrier, so the whole step can be slower.", "rates": [{"celsius": 100, "log10_per_second": {"r²SCAN+rVV10": 11.4, "CCSD(T) on a cluster": 11.5, "HSE06-D3(BJ)": 11.4, "rev-vdW-DF2": 10.9, "RPBE": null, "ωB97M-V": 11.4}, "spread_in_decades": 0.6}, {"celsius": 200, "log10_per_second": {"r²SCAN+rVV10": 11.7, "CCSD(T) on a cluster": 11.8, "HSE06-D3(BJ)": 11.7, "rev-vdW-DF2": 11.3, "RPBE": null, "ωB97M-V": 11.7}, "spread_in_decades": 0.5}, {"celsius": 300, "log10_per_second": {"r²SCAN+rVV10": 11.9, "CCSD(T) on a cluster": 12.0, "HSE06-D3(BJ)": 11.9, "rev-vdW-DF2": 11.6, "RPBE": null, "ωB97M-V": 11.9}, "spread_in_decades": 0.4}, {"celsius": 400, "log10_per_second": {"r²SCAN+rVV10": 12.0, "CCSD(T) on a cluster": 12.1, "HSE06-D3(BJ)": 12.0, "rev-vdW-DF2": 11.8, "RPBE": null, "ωB97M-V": 12.0}, "spread_in_decades": 0.3}]}, {"of": "Backwards from the path's end over saddle 1. The molecule can desorb instead, so this doesn't rank gases by how readily they react. In rev-vdW-DF2 and RPBE another saddle or minimum gives a larger rise, so there the step is probably slower.", "rates": [{"celsius": 100, "log10_per_second": {"r²SCAN+rVV10": 9.7, "CCSD(T) on a cluster": 7.5, "HSE06-D3(BJ)": 8.8, "rev-vdW-DF2": 10.6, "RPBE": null, "ωB97M-V": 7.9}, "spread_in_decades": 3.1}, {"celsius": 200, "log10_per_second": {"r²SCAN+rVV10": 10.3, "CCSD(T) on a cluster": 8.6, "HSE06-D3(BJ)": 9.6, "rev-vdW-DF2": 11.0, "RPBE": null, "ωB97M-V": 8.9}, "spread_in_decades": 2.4}, {"celsius": 300, "log10_per_second": {"r²SCAN+rVV10": 10.7, "CCSD(T) on a cluster": 9.3, "HSE06-D3(BJ)": 10.1, "rev-vdW-DF2": 11.3, "RPBE": null, "ωB97M-V": 9.5}, "spread_in_decades": 2.0}, {"celsius": 400, "log10_per_second": {"r²SCAN+rVV10": 11.0, "CCSD(T) on a cluster": 9.8, "HSE06-D3(BJ)": 10.5, "rev-vdW-DF2": 11.5, "RPBE": null, "ωB97M-V": 10.0}, "spread_in_decades": 1.7}]}]}, "notes": ["Where two minima follow each other on the path, the saddle between them wasn't located. They can differ in conformation or in bonding.", "A separate search over sites and conformers found no product of this equation alone that lies more than 0.05 eV below this path's."], "states": {"about": "All of these are r²SCAN+rVV10's, unless a key names another method. An atom's number is its place in the cell, and a bonded neighbour is any atom within about 1.3 times the sum of the covalent radii, which at a saddle can be a mere contact. Energies count from the surface before the step, with any arriving gas far away. An imaginary wavenumber is from DFT's curvature along a direction that the optimiser's model gave, so its size is a lower limit. Stiff vibrations are the harmonic ones above 1300 cm⁻¹, of the atoms around the reacting bonds alone. A slab's gap and edges are those of the whole thin slab at its k-points, surface states and underside included, so they aren't the material's own. Where a molecule has no bound empty level, its LUMO is a state of its box. The dipole is the whole cell's, and is positive where its positive end is on top.", "in_order": [{"state": "the surface before the step", "is": "a minimum", "lengths_Å": {"O104–H109": 0.97}, "stiff_vibrations_per_cm": [3665], "bonded_neighbours_Å": {"O104": "H109 0.97, Si69 1.64", "H109": "O104 0.97"}, "bader_charges_e": {"O104": -1.46, "H109": 0.64}, "gap_eV": {"r²SCAN+rVV10": 6.46, "HSE06-D3(BJ)": 7.56}, "band_edges_from_the_vacuum_eV": {"r²SCAN+rVV10": {"highest_filled": -8.51, "lowest_empty": -2.05}, "HSE06-D3(BJ)": {"highest_filled": -9.41, "lowest_empty": -1.85}}, "dipole_e_Å": -0.24}, {"state": "the arriving gas", "is": "a molecule of SiC₆H₁₇N", "lengths_Å": {"Si121–N128": 1.72}, "stiff_vibrations_per_cm": [1375, 1408, 2146, 2210, 2216, 3000, 3030], "bonded_neighbours_Å": {"Si121": "H123 1.48, H124 1.48, H122 1.49, N128 1.72", "N128": "C126 1.47, C129 1.47, Si121 1.72"}, "bader_charges_e": {"Si121": 2.9, "N128": -1.54}, "homo_lumo_gap_eV": {"r²SCAN+rVV10": 4.97, "HSE06-D3(BJ)": 5.33}}, {"state": "the adsorbed complex", "is": "a minimum off the path, the lowest that was found with the gas whole, which may lie at another site", "energy_eV": -0.76, "lengths_Å": {"Si121–N128": 1.75, "N128–H109": 1.74, "Si121–H109": 2.54}, "stiff_vibrations_per_cm": [1371, 1404, 2190, 2229, 2249, 2758, 3021, 3052], "bonded_neighbours_Å": {"H109": "O104 1.01", "Si121": "H123 1.48, H124 1.48, H122 1.49, N128 1.75", "N128": "C129 1.49, C126 1.50, Si121 1.75"}, "bader_charges_e": {"H109": 0.63, "Si121": 2.89, "N128": -1.5, "sum over the atoms from the gas": 0.09}, "gap_eV": {"r²SCAN+rVV10": 4.63, "HSE06-D3(BJ)": 5.47}, "dipole_e_Å": 0.29}, {"state": "the path's start", "is": "a minimum", "energy_eV": -0.73, "lengths_Å": {"H109–N128": 1.67, "Si121–O104": 3.45, "O104–H109": 1.03, "Si121–N128": 1.76}}, {"state": "saddle 1", "is": "a saddle", "energy_eV": -0.67, "lengths_Å": {"H109–N128": 1.28, "Si121–O104": 3.31, "O104–H109": 1.23, "Si121–N128": 1.79}, "angles_deg": {"O104–H109–N128": 171, "Si121–N128–H109": 100, "H109–O104–Si121": 33, "N128–Si121–O104": 48}, "imaginary_wavenumber_per_cm": 607, "bonded_neighbours_Å": {"O104": "H109 1.23, Si69 1.60", "H109": "O104 1.23, N128 1.28", "Si121": "H123 1.47, H124 1.48, H122 1.48, N128 1.79", "N128": "H109 1.28, C129 1.51, C126 1.52, Si121 1.79"}, "bader_charges_e": {"O104": -1.53, "H109": 0.58, "Si121": 2.87, "N128": -1.45}, "gap_eV": {"r²SCAN+rVV10": 5.6, "HSE06-D3(BJ)": 6.51}, "dipole_e_Å": 0.59}, {"state": "intermediate 1", "is": "a minimum", "energy_eV": -0.69, "lengths_Å": {"H109–N128": 1.12, "Si121–O104": 3.25, "O104–H109": 1.45, "Si121–N128": 1.82}}, {"state": "intermediate 2", "is": "a minimum", "energy_eV": -0.79, "lengths_Å": {"H109–N128": 1.03, "Si121–O104": 1.93, "O104–H109": 2.17, "Si121–N128": 1.93}, "bonded_neighbours_Å": {"O104": "Si69 1.60, Si121 1.93", "H109": "N128 1.03", "Si121": "H123 1.48, H124 1.49, H122 1.52, O104 1.93, N128 1.93", "N128": "H109 1.03, C129 1.52, C126 1.53, Si121 1.93"}, "bader_charges_e": {"O104": -1.64, "H109": 0.45, "Si121": 2.95, "N128": -1.25}, "gap_eV": {"r²SCAN+rVV10": 4.66, "HSE06-D3(BJ)": 5.45}, "dipole_e_Å": 0.28}, {"state": "saddle 2", "is": "a saddle", "energy_eV": -0.68, "lengths_Å": {"H109–N128": 1.02, "Si121–O104": 1.79, "O104–H109": 2.16, "Si121–N128": 2.09}, "angles_deg": {"O104–H109–N128": 99, "Si121–N128–H109": 102, "H109–O104–Si121": 78, "N128–Si121–O104": 81}, "imaginary_wavenumber_per_cm": 138, "bonded_neighbours_Å": {"O104": "Si69 1.62, Si121 1.79", "H109": "N128 1.02", "Si121": "H124 1.48, H122 1.50, H123 1.51, O104 1.79, N128 2.09", "N128": "H109 1.02, C126 1.51, C129 1.51, Si121 2.09"}, "bader_charges_e": {"O104": -1.66, "H109": 0.42, "Si121": 2.95, "N128": -1.18}, "gap_eV": {"r²SCAN+rVV10": 4.45, "HSE06-D3(BJ)": 5.24}, "dipole_e_Å": 0.19}, {"state": "intermediate 3", "is": "a minimum", "energy_eV": -0.77, "lengths_Å": {"H109–N128": 1.02, "Si121–O104": 1.71, "O104–H109": 2.33, "Si121–N128": 2.4}}, {"state": "the path's end", "is": "a minimum", "energy_eV": -1.0, "lengths_Å": {"H109–N128": 1.01, "Si121–O104": 1.68, "O104–H109": 4.32, "Si121–N128": 3.82}, "bonded_neighbours_Å": {"O104": "Si69 1.63, Si121 1.68", "H109": "N128 1.01", "Si121": "H124 1.47, H122 1.48, H123 1.48, O104 1.68", "N128": "H109 1.01, C126 1.47, C129 1.47"}, "bader_charges_e": {"O104": -1.68, "H109": 0.37, "Si121": 2.94, "N128": -1.06}, "gap_eV": {"r²SCAN+rVV10": 3.07, "HSE06-D3(BJ)": 3.99}, "dipole_e_Å": -0.26}, {"state": "the surface after the step", "is": "a minimum", "lengths_Å": {"Si121–O104": 1.67}, "stiff_vibrations_per_cm": [2227, 2259, 2280], "bonded_neighbours_Å": {"O104": "Si69 1.63, Si121 1.67", "Si121": "H124 1.47, H122 1.48, H123 1.48, O104 1.67"}, "bader_charges_e": {"O104": -1.68, "Si121": 2.94}, "gap_eV": {"r²SCAN+rVV10": 6.31, "HSE06-D3(BJ)": 7.24}, "band_edges_from_the_vacuum_eV": {"r²SCAN+rVV10": {"highest_filled": -8.23, "lowest_empty": -1.92}, "HSE06-D3(BJ)": {"highest_filled": -8.95, "lowest_empty": -1.71}}, "dipole_e_Å": -0.14}, {"state": "the leaving gas", "is": "a molecule of C₆H₁₅N", "lengths_Å": {"H109–N128": 1.02}, "stiff_vibrations_per_cm": [1307, 1336, 1347, 1494, 2902, 3011, 3468], "bonded_neighbours_Å": {"H109": "N128 1.02", "N128": "H109 1.02, C129 1.46, C126 1.46"}, "bader_charges_e": {"H109": 0.33, "N128": -1.04}, "homo_lumo_gap_eV": {"r²SCAN+rVV10": 5.03, "HSE06-D3(BJ)": 5.45}}]}, "structures": {"about": "Positions in Å of the reacting groups and the atoms that hold them, with the vacuum along +z. The slab is periodic in its plane, so two bonded atoms may be printed a cell apart. The minima and saddles are r²SCAN+rVV10's.", "the path's start": "Si69 9.57 4.89 13.55; O104 9.05 3.94 14.75; H109 8.91 4.22 15.73; Si121 10.15 5.46 17.64; H122 10.20 6.06 19.00; H123 10.10 6.56 16.65; H124 11.37 4.64 17.43; C125 7.97 2.00 17.37; C126 9.10 2.94 17.75; C127 9.53 2.72 19.21; N128 8.80 4.36 17.39; C129 7.42 4.84 17.65; C130 7.04 4.92 19.13; C131 7.21 6.20 16.98; H132 7.11 2.10 18.04; H133 7.62 2.17 16.35; H134 8.33 0.97 17.43; H135 9.96 2.67 17.13; H136 9.88 1.70 19.33; H137 8.72 2.89 19.91; H138 10.36 3.38 19.48; H139 6.75 4.14 17.15; H140 6.06 5.38 19.23; H141 7.76 5.52 19.69; H142 6.98 3.93 19.58; H143 7.48 6.15 15.93; H144 6.16 6.48 17.05; H145 7.81 6.99 17.45", "saddle 1": "Si69 9.57 4.86 13.58; O104 9.12 3.93 14.81; H109 8.91 4.17 16.00; Si121 10.19 5.37 17.58; H122 10.15 5.91 18.96; H123 10.14 6.47 16.61; H124 11.40 4.55 17.39; C125 7.97 1.91 17.33; C126 9.11 2.84 17.69; C127 9.55 2.68 19.14; N128 8.82 4.26 17.27; C129 7.43 4.77 17.55; C130 7.07 4.83 19.03; C131 7.25 6.12 16.89; H132 7.11 2.02 18.00; H133 7.63 2.07 16.30; H134 8.32 0.88 17.40; H135 9.96 2.55 17.07; H136 9.87 1.65 19.30; H137 8.75 2.89 19.85; H138 10.40 3.32 19.39; H139 6.76 4.07 17.05; H140 6.11 5.33 19.14; H141 7.81 5.40 19.60; H142 6.98 3.84 19.48; H143 7.52 6.08 15.84; H144 6.20 6.42 16.95; H145 7.84 6.91 17.37", "saddle 2": "Si69 9.57 4.91 13.65; O104 9.09 4.09 14.96; H109 7.32 3.63 16.12; Si121 9.64 4.41 16.63; H122 9.48 5.19 17.90; H123 10.71 5.33 16.08; H124 10.35 3.16 16.99; C125 6.29 1.74 17.64; C126 7.70 2.30 17.58; C127 8.44 2.11 18.90; N128 7.72 3.72 17.05; C129 6.80 4.72 17.70; C130 6.99 4.89 19.20; C131 6.95 6.04 16.96; H132 5.71 2.19 18.45; H133 5.75 1.89 16.70; H134 6.35 0.67 17.84; H135 8.25 1.76 16.81; H136 8.69 1.05 18.99; H137 7.83 2.38 19.76; H138 9.37 2.67 18.94; H139 5.79 4.34 17.52; H140 6.40 5.76 19.51; H141 8.03 5.08 19.46; H142 6.63 4.04 19.77; H143 6.95 5.89 15.88; H144 6.11 6.69 17.20; H145 7.87 6.56 17.25", "the path's end": "Si69 9.60 4.92 13.51; O104 9.05 4.04 14.77; H109 5.48 3.48 17.13; Si121 8.50 4.48 16.29; H122 7.49 5.55 16.17; H123 9.67 4.97 17.07; H124 7.97 3.24 16.89; C125 4.72 0.94 17.30; C126 5.64 1.78 18.19; C127 5.61 1.29 19.63; N128 5.38 3.22 18.10; C129 4.08 3.70 18.59; C130 4.24 4.40 19.94; C131 3.47 4.64 17.57; H132 3.67 1.01 17.61; H133 4.79 1.28 16.27; H134 4.99 -0.12 17.34; H135 6.66 1.64 17.82; H136 5.90 0.24 19.69; H137 4.60 1.37 20.06; H138 6.29 1.87 20.26; H139 3.39 2.86 18.73; H140 3.27 4.73 20.33; H141 4.88 5.28 19.82; H142 4.70 3.75 20.68; H143 3.28 4.13 16.62; H144 2.52 5.06 17.92; H145 4.15 5.48 17.38"}, "run_times": ["search for the step's paths with the learned potential PET-MAD and D3(BJ) (145 atoms): 3,967 s on 16 vCPUs (AMD EPYC).", "first guesses at the step's saddles with the learned potential PET-MAD and D3(BJ) (145 atoms): 716 s on 16 vCPUs (AMD EPYC).", "searches for saddles and their ends with a learned potential, and not DFT, 3 runs (145 atoms): 25 to 305 s each on one shared H100.", "relaxations with a learned potential, and not DFT, 2 runs (123 to 145 atoms): 22 to 42 s each on one shared H100.", "checks of the proposed structures with the learned potential PET-MAD and D3(BJ), 2 runs (145 atoms): 90 to 325 s each on 8 vCPUs (AMD EPYC, Intel Xeon).", "r²SCAN+rVV10 relaxation in our DFT code, with the learned potential PET-MAD choosing the steps, 10 runs (120 to 145 atoms): 32 to 144 s each on 16 vCPUs (AMD EPYC, Intel Xeon).", "r²SCAN+rVV10 single point in our DFT code, with a search for lower electronic states, 18 runs (120 to 145 atoms): 47 to 269 s each on 16 vCPUs (AMD EPYC, AMD EPYC 9755, Intel Xeon).", "r²SCAN+rVV10 relaxation of a molecule in our DFT code, with the learned potential PET-MAD choosing the steps, 3 runs (22 to 25 atoms): 29 to 45 s each on 8 vCPUs (AMD EPYC).", "r²SCAN+rVV10 single point of a molecule in our DFT code, with a search for lower electronic states, 5 runs (22 to 25 atoms): 34 to 54 s each on 8 vCPUs (AMD EPYC, AMD EPYC 9755).", "r²SCAN+rVV10 search for saddles and their ends in our DFT code, with the learned potential PET-MAD choosing the steps, 2 runs (145 atoms): 1,113 to 2,525 s each on 16 vCPUs (AMD EPYC, Intel Xeon).", "search for the lowest product with the learned potential PET-MAD and D3(BJ) (145 atoms): 676 s on 16 vCPUs (AMD EPYC).", "rev-vdW-DF2 single point of a molecule in our DFT code, with a search for lower electronic states, 2 runs (22 to 25 atoms): 24 to 30 s each on 8 vCPUs (AMD EPYC).", "RPBE single point of a molecule in our DFT code, with a search for lower electronic states, 2 runs (22 to 25 atoms): 15 to 18 s each on 8 vCPUs (AMD EPYC, AMD EPYC 9755).", "HSE06-D3(BJ) single point of a molecule in our DFT code, with a search for lower electronic states (25 atoms): 13 s on one H200.", "ωB97M-V single point of a molecule in our DFT code, with a search for lower electronic states (25 atoms): 18 s on one H200.", "HSE06-D3(BJ) single point of a molecule in our DFT code, with a search for lower electronic states (22 atoms): 50 s on 16 vCPUs (Intel Xeon Platinum 8488C).", "ωB97M-V single point of a molecule in our DFT code, with a search for lower electronic states (22 atoms): 286 s on 16 vCPUs (Intel Xeon).", "rev-vdW-DF2 single point in our DFT code, with a search for lower electronic states (120 atoms): 36 s on 16 vCPUs (AMD EPYC).", "RPBE single point in our DFT code, with a search for lower electronic states (120 atoms): 35 s on 16 vCPUs (AMD EPYC).", "HSE06-D3(BJ) single point in our DFT code, with a search for lower electronic states (120 atoms): 16 s on one H200.", "ωB97M-V single point in our DFT code, with a search for lower electronic states (120 atoms): 20 s on one H200.", "rev-vdW-DF2 single points on 6 structures in our DFT code, with a search for lower electronic states (145 atoms): 246 s on 16 vCPUs (AMD EPYC).", "RPBE single points on 6 structures in our DFT code, with a search for lower electronic states (145 atoms): 157 s on 16 vCPUs (AMD EPYC).", "HSE06-D3(BJ) single points on 6 structures in our DFT code, with a search for lower electronic states (145 atoms): 1,989 s on 16 vCPUs (Intel Xeon).", "ωB97M-V single points on 6 structures in our DFT code, with a search for lower electronic states (145 atoms): 2,317 s on 16 vCPUs (AMD EPYC).", "r²SCAN+rVV10 single points on 6 structures in our DFT code, with a search for lower electronic states (145 atoms): 1,185 s on 16 vCPUs (AMD EPYC 9755).", "r²SCAN+rVV10 force constants by finite differences in our DFT code, 7 runs (120 to 145 atoms): 123 to 829 s each on 16 vCPUs (AMD EPYC, Intel Xeon).", "r²SCAN+rVV10 force constants by finite differences in our DFT code, 2 runs (22 to 25 atoms): 213 to 403 s each on 8 vCPUs (AMD EPYC, AMD EPYC 9755).", "single points of a molecule or a capped cluster in HSE06-D3(BJ), ωB97M-V, r²SCAN+rVV10, in a triple-zeta basis, in our DFT code, 9 runs (6 to 31 atoms): 3 to 35 s each on 8 vCPUs (AMD EPYC, AMD EPYC 9755).", "CCSD(T) of a molecule or a capped cluster in a triple-zeta basis, with MP2 in a quadruple-zeta one, in our DFT code, 2 runs (6 to 9 atoms): 8 to 15 s each on 8 vCPUs (AMD EPYC 9755).", "CCSD(T) of a molecule or a capped cluster in a triple-zeta basis, with MP2 in a quadruple-zeta one, in our DFT code, 2 runs (22 to 25 atoms): 139 to 142 s each on 16 vCPUs (AMD EPYC, Intel Xeon).", "CCSD(T) of a molecule or a capped cluster in a triple-zeta basis, with MP2 in a quadruple-zeta one, in our DFT code, 5 runs (31 atoms): 163 to 406 s each on 32 vCPUs (AMD EPYC, Intel Xeon)."]}